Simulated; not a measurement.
{"material": "amorphous SiO₂/largely crystalline HfO₂ with an oxide layer of Be, at 10.9×10¹⁴ cations/cm²", "family": "thinner and thicker dipole layers between amorphous silica and largely crystalline hafnia", "design": {"dopant": "Be", "codopant": null, "share": 50, "cations": 12}, "added_cations_1e14_per_cm2": {"Be": 10.88}, "method": "Learned potentials made this structure. NEP89 quenched the two films, and PET-MAD relaxed them, and then, with every mass set to 25 u, melted the middle of the stack at 5000 K, held it at 3200 K for 4.5 ps, cooled it to 1400 K in 9 ps and then to 100 K, and relaxed it. r²SCAN at 500 eV (PAW, Γ point, dipole correction) then relaxed it for up to 12 steps, towards 0.12 eV/Å. Atoms tagged 0 stayed where the potentials put them, and those tagged 2 moved as one body. The undoped stacks' and crystalline oxides' values were calculated beforehand in the DFT code, with the same PAW files. A threshold shift is the vacuum step of a blank, which is the same stack with a layer of HfO₂, less this stack's. The blank's layer has as many cations as this one. What HSE06 adds to the blank is taken from a blank with eight. No cell was tested for whether bonds still join the silica to the hafnia.", "check_against_measurements": "At this dose the method failed its check. With La, Al and Y, mean shifts from the blank were 0.37 V off, where predicting no shift gives 0.29, though the three came out in the measured order. From the stack with no layer, which wasn't the check's zero, they were 0.20 V off. The measured values were interpolated or scaled from other doses, and the other elements and quantities are unchecked at this one. No measured shift was compared for Be.", "limits": "There is no silicon channel, gate metal or fixed charge, and the layer was put at the interface by hand. The potentials have no explicit long-range electrostatics. PET-MAD's energies favour large dipoles more than r²SCAN's do, so it probably exaggerates differences between layers. The slab's free faces can set its gap. The melt's height is fixed by an assumed volume for each oxide, which the added thickness mostly repeats.", "note": "This is one small glass. Its step scatters from glass to glass by 0.6 to 1.2 V, depending on the layer, so only the mean of many is a prediction. A state's shares are as the DFT code divides it among the atoms, and another division would give other shares.", "zero_of_the_shifts": "The blank only adds HfO₂ to HfO₂, which should shift nothing, yet its vacuum step lies 0.41 ± 0.05 V from that of the stack with no layer, for an unknown cause. So the zero of these shifts is unsure by about that much, and those from the blank were mostly more negative than the measured ones. This layer's mean shift is negative from the blank and positive from the stack with no layer, so the calculation doesn't show which way it moves a threshold.", "threshold_shift_of_all_cells_V": {"mean": -0.054, "standard_error": 0.084, "cells": 128, "mean_from_the_stack_with_no_layer": 0.356}, "r2SCAN": {"vacuum_step_hafnia_less_silica_eV": -3.3, "slab_gap_eV": 2.488, "highest_filled_state_shares": {"O": 0.95, "Si": 0.04, "Hf": 0.0, "Be": 0.02}, "lowest_empty_state_shares": {"O": 0.39, "Si": 0.0, "Hf": 0.61, "Be": 0.01}, "threshold_shift_V": 1.775, "largest_force_left_eV_per_angstrom": 0.085, "dopants": {"Be": {"effective_coordination_number": 3.09, "oxygen_bond_angstrom": 1.578, "share_of_its_oxygens_on_Si": 0.5, "share_of_its_oxygens_on_Hf": 0.5}}, "Si_O_Si_bridges": 40, "oxygens_on_one_Si": 16, "O_O_bonds": 0}, "structure_from_the_learned_potentials": {"cell_angstrom": [10.5, 10.5, 28.0], "elements": "O O Si Si O O O O O Si O O O Si Si Si O O Si O Si O O Si O Si O Si O O O O O O O Si Si O Si O Si Si Si O O O Si Si O Si O O O O Si O O Si O O O O O O Si O O O O O Si O Hf O O O O Hf Hf Hf O O O O O Hf O Hf O Hf O O O O Hf Hf O O Hf O O O Hf Hf Hf O O O O Hf O O Hf O O Hf Hf O O O O O O O O Hf O Hf O O O O Hf O O O Hf Hf O Hf O O Hf O Be Be Be Be Be O O O O Be O Be O O O O Be Be Be O Be O Be O", "tags": "010111000101001111101011001110110110000000100001010000011011101101010011221212221111212121112222121211121222112221121122122111121112122122211212111111111111111111111111", "positions_angstrom": [[4.548, 9.423, 6.206], [9.876, 3.429, 9.285], [1.286, 8.733, 8.815], [0.378, 2.2, 9.805], [5.611, 3.661, 12.837], [3.665, 0.792, 10.654], [8.358, 1.677, 8.377], [8.595, 7.397, 7.67], [8.01, 4.345, 7.482], [3.704, 6.268, 10.056], [7.079, 8.586, 5.717], [10.177, 1.118, 10.71], [4.397, 6.359, 8.593], [4.321, 5.8, 7.097], [2.622, 8.044, 12.08], [3.734, 0.362, 12.212], [8.702, 8.38, 10.069], [9.62, 8.407, 16.087], [9.119, 5.379, 11.263], [0.946, 1.65, 8.359], [9.377, 7.271, 9.07], [2.76, 8.645, 8.128], [5.951, 1.278, 9.608], [4.39, 7.295, 14.45], [8.089, 6.135, 5.49], [7.242, 4.876, 6.137], [5.487, 8.489, 14.398], [4.422, 1.855, 9.687], [5.259, 0.016, 12.697], [6.336, 0.711, 5.235], [3.3, 7.743, 10.632], [2.411, 5.357, 9.953], [6.229, 2.314, 7.274], [8.089, 4.327, 11.79], [2.909, 4.144, 12.296], [0.662, 1.818, 6.748], [0.393, 9.435, 6.141], [3.767, 2.085, 8.208], [6.037, 2.273, 5.676], [2.039, 2.406, 6.172], [8.977, 3.139, 7.946], [6.831, 1.205, 8.274], [8.67, 8.445, 11.699], [0.237, 0.528, 5.842], [6.647, 10.227, 7.654], [4.456, 2.57, 5.536], [3.451, 2.866, 6.791], [6.29, 9.479, 13.403], [1.895, 8.942, 5.699], [4.472, 4.197, 11.768], [9.952, 2.892, 6.663], [6.951, 3.549, 5.165], [3.434, 4.455, 7.073], [9.718, 8.455, 5.547], [8.378, 7.651, 6.082], [4.56, 3.239, 10.462], [1.526, 2.895, 10.764], [3.227, 8.516, 6.554], [9.674, 9.56, 12.185], [0.19, 5.028, 11.772], [3.092, 1.629, 13.088], [3.613, 6.975, 6.226], [7.338, 10.256, 14.434], [4.792, 5.656, 11.147], [6.135, 9.835, 6.156], [8.978, 5.846, 9.745], [0.512, 7.299, 8.992], [7.8, 6.354, 15.002], [0.296, 9.447, 7.754], [5.799, 5.492, 6.531], [6.529, 5.468, 15.422], [1.173, 9.498, 10.204], [1.496, 0.171, 21.306], [5.331, 8.925, 20.826], [3.394, 7.44, 15.715], [0.128, 0.175, 22.778], [6.623, 7.205, 19.206], [9.333, 1.92, 22.406], [1.496, 7.171, 21.304], [9.333, 8.919, 22.408], [6.353, 5.554, 17.062], [8.871, 3.048, 18.716], [1.229, 0.252, 19.156], [7.108, 1.481, 16.756], [5.376, 7.174, 22.784], [9.619, 6.413, 15.711], [8.188, 0.17, 22.834], [2.937, 0.231, 17.45], [2.608, 1.921, 21.022], [10.303, 5.47, 18.692], [9.473, 0.901, 14.98], [2.592, 3.094, 15.294], [0.129, 7.174, 22.779], [8.188, 3.671, 22.833], [4.081, 8.92, 22.409], [6.745, 7.171, 21.31], [4.202, 7.511, 18.521], [0.081, 5.427, 20.821], [8.432, 10.044, 16.268], [7.856, 1.921, 21.022], [1.776, 8.927, 17.467], [6.423, 0.332, 19.289], [5.263, 5.64, 18.714], [1.496, 3.671, 21.305], [0.173, 8.958, 18.658], [8.188, 7.17, 22.835], [5.377, 0.173, 22.783], [7.857, 5.422, 21.021], [2.198, 0.492, 15.583], [10.411, 1.876, 18.689], [7.859, 8.92, 21.022], [5.377, 3.673, 22.785], [4.08, 5.42, 22.411], [8.99, 5.042, 17.14], [0.046, 5.651, 14.139], [4.081, 1.92, 22.411], [2.273, 3.666, 17.145], [3.977, 0.003, 19.223], [0.082, 8.925, 20.822], [5.33, 5.426, 20.827], [9.268, 7.346, 18.59], [0.128, 3.672, 22.777], [2.936, 3.672, 22.833], [7.224, 8.85, 17.435], [3.52, 5.141, 17.797], [7.43, 3.422, 17.397], [0.508, 2.475, 16.827], [6.746, 0.17, 21.311], [3.2, 2.158, 17.884], [1.052, 3.751, 19.041], [0.963, 5.722, 16.977], [2.936, 0.171, 22.833], [2.585, 7.048, 17.42], [0.081, 1.926, 20.82], [2.61, 8.921, 21.018], [9.517, 0.066, 17.948], [9.332, 5.421, 22.407], [6.744, 3.671, 21.31], [5.33, 1.926, 20.827], [0.833, 1.731, 14.968], [9.101, 6.855, 12.157], [2.935, 7.171, 22.832], [5.493, 9.178, 18.595], [2.608, 5.421, 21.02], [6.137, 2.785, 14.252], [0.324, 4.385, 13.233], [8.216, 1.07, 14.005], [1.791, 4.462, 10.95], [5.044, 1.074, 19.529], [1.17, 7.533, 12.38], [1.22, 7.058, 19.164], [7.456, 2.228, 13.459], [4.857, 10.316, 16.873], [2.068, 2.76, 12.34], [5.062, 1.879, 15.033], [0.052, 10.189, 11.017], [0.752, 2.932, 13.364], [2.79, 9.609, 12.503], [6.261, 3.815, 18.997], [7.166, 8.693, 12.298], [5.674, 1.027, 16.171], [7.174, 3.37, 12.469], [3.612, 2.11, 14.565], [6.804, 3.867, 15.361], [0.164, 6.536, 12.712], [5.188, 5.895, 14.681], [7.796, 7.694, 18.31], [3.588, 7.21, 13.106]]}, "structure_after_r2SCAN": {"cell_angstrom": [10.5, 10.5, 28.0], "elements": "O O Si Si O O O O O Si O O O Si Si Si O O Si O Si O O Si O Si O Si O O O O O O O Si Si O Si O Si Si Si O O O Si Si O Si O O O O Si O O Si O O O O O O Si O O O O O Si O Hf O O O O Hf Hf Hf O O O O O Hf O Hf O Hf O O O O Hf Hf O O Hf O O O Hf Hf Hf O O O O Hf O O Hf O O Hf Hf O O O O O O O O Hf O Hf O O O O Hf O O O Hf Hf O Hf O O Hf O Be Be Be Be Be O O O O Be O Be O O O O Be Be Be O Be O Be O", "tags": "010111000101001111101011001110110110000000100001010000011011101101010011221212221111212121112222121211121222112221121122122111121112122122211212111111111111111111111111", "positions_angstrom": [[4.548, 9.423, 6.206], [9.875, 3.426, 9.294], [1.286, 8.733, 8.815], [0.389, 2.205, 9.796], [5.675, 3.63, 12.743], [3.668, 0.798, 10.619], [8.358, 1.677, 8.377], [8.595, 7.397, 7.67], [8.01, 4.345, 7.482], [3.723, 6.296, 10.049], [7.079, 8.586, 5.717], [10.206, 1.133, 10.736], [4.397, 6.359, 8.593], [4.321, 5.8, 7.097], [2.613, 8.068, 12.039], [3.747, 0.359, 12.163], [8.716, 8.389, 10.041], [9.816, 8.51, 16.244], [9.15, 5.378, 11.21], [0.946, 1.65, 8.359], [9.384, 7.273, 9.046], [2.76, 8.645, 8.128], [5.967, 1.291, 9.62], [4.433, 7.25, 14.344], [8.089, 6.135, 5.49], [7.242, 4.876, 6.137], [5.477, 8.486, 14.337], [4.439, 1.863, 9.66], [5.271, 0.016, 12.648], [6.336, 0.711, 5.235], [3.323, 7.777, 10.611], [2.417, 5.407, 9.966], [6.229, 2.314, 7.274], [8.158, 4.31, 11.768], [2.963, 4.14, 12.281], [0.662, 1.818, 6.748], [0.393, 9.435, 6.141], [3.767, 2.085, 8.208], [6.037, 2.273, 5.676], [2.039, 2.406, 6.172], [8.977, 3.139, 7.946], [6.831, 1.205, 8.274], [8.657, 8.435, 11.658], [0.237, 0.528, 5.842], [6.647, 10.227, 7.654], [4.456, 2.57, 5.536], [3.451, 2.866, 6.791], [6.287, 9.457, 13.335], [1.895, 8.942, 5.699], [4.511, 4.206, 11.72], [9.952, 2.892, 6.663], [6.951, 3.549, 5.165], [3.434, 4.455, 7.073], [9.718, 8.455, 5.547], [8.378, 7.651, 6.082], [4.568, 3.261, 10.413], [1.557, 2.909, 10.731], [3.227, 8.516, 6.554], [9.622, 9.575, 12.18], [0.229, 5.057, 11.719], [3.109, 1.63, 13.041], [3.613, 6.975, 6.226], [7.364, 10.217, 14.349], [4.818, 5.677, 11.132], [6.135, 9.835, 6.156], [8.974, 5.846, 9.708], [0.512, 7.299, 8.992], [7.876, 6.502, 14.952], [0.296, 9.447, 7.754], [5.799, 5.492, 6.531], [6.65, 5.492, 15.239], [1.163, 9.483, 10.218], [1.511, 0.12, 21.117], [5.345, 8.874, 20.638], [3.485, 7.311, 15.646], [0.142, 0.124, 22.59], [6.66, 7.146, 19.025], [9.348, 1.87, 22.217], [1.51, 7.12, 21.116], [9.348, 8.868, 22.22], [6.39, 5.467, 16.88], [9.032, 3.272, 18.58], [1.249, 0.221, 18.934], [7.196, 1.497, 16.624], [5.391, 7.123, 22.596], [9.709, 6.475, 15.632], [8.202, 0.12, 22.645], [2.972, 0.193, 17.307], [2.622, 1.87, 20.833], [10.28, 5.315, 18.52], [9.524, 0.865, 14.858], [2.646, 3.064, 15.194], [0.143, 7.123, 22.59], [8.202, 3.62, 22.644], [4.095, 8.868, 22.221], [6.759, 7.12, 21.122], [4.251, 7.447, 18.399], [0.095, 5.376, 20.632], [8.445, 10.112, 16.185], [7.87, 1.87, 20.833], [1.869, 8.862, 17.335], [6.449, 0.286, 19.106], [5.31, 5.588, 18.543], [1.51, 3.62, 21.116], [0.163, 8.879, 18.349], [8.202, 7.119, 22.646], [5.391, 0.122, 22.594], [7.871, 5.371, 20.832], [2.197, 0.411, 15.484], [10.417, 1.835, 18.539], [7.873, 8.869, 20.834], [5.391, 3.622, 22.596], [4.094, 5.369, 22.222], [9.023, 5.017, 16.875], [0.071, 5.664, 14.074], [4.095, 1.869, 22.222], [2.33, 3.604, 17.045], [4.008, -0.08, 19.078], [0.096, 8.874, 20.633], [5.344, 5.375, 20.638], [9.272, 7.2, 18.433], [0.142, 3.621, 22.588], [2.95, 3.621, 22.644], [7.277, 8.798, 17.274], [3.567, 5.074, 17.689], [7.518, 3.472, 17.214], [0.548, 2.429, 16.697], [6.76, 0.119, 21.122], [3.297, 2.114, 17.765], [1.15, 3.68, 18.913], [0.994, 5.643, 16.852], [2.95, 0.12, 22.644], [2.625, 6.972, 17.335], [0.095, 1.875, 20.631], [2.624, 8.87, 20.83], [9.458, 0.119, 17.894], [9.347, 5.37, 22.218], [6.759, 3.62, 21.122], [5.344, 1.875, 20.638], [0.898, 1.682, 14.831], [9.114, 6.851, 12.112], [2.949, 7.12, 22.643], [5.524, 9.124, 18.409], [2.622, 5.37, 20.831], [6.237, 2.781, 14.112], [0.338, 4.398, 13.168], [8.285, 0.982, 13.835], [1.817, 4.468, 10.915], [5.058, 1.018, 19.336], [1.156, 7.589, 12.376], [1.221, 7.013, 18.997], [7.505, 2.141, 13.307], [4.926, 10.326, 16.726], [2.101, 2.781, 12.282], [5.14, 1.955, 14.946], [0.039, 10.187, 11.007], [0.777, 2.956, 13.298], [2.801, 9.62, 12.492], [6.356, 3.789, 18.838], [7.14, 8.641, 12.237], [5.731, 1.05, 16.045], [7.23, 3.305, 12.339], [3.707, 2.194, 14.428], [7.002, 3.903, 15.144], [0.183, 6.543, 12.63], [5.31, 5.882, 14.476], [7.829, 7.624, 18.132], [3.565, 7.193, 13.046]]}, "run_times": ["melt and quench of 2 cells with the learned potential PET-MAD, 64 runs (168 atoms): 2,757 to 4,748 s each on 4 vCPUs (AMD EPYC, Intel Xeon).", "r²SCAN relaxation, 128 runs (168 atoms): 110 to 756 s each on 16 vCPUs (AMD EPYC, Intel Xeon).", "HSE06 single point, 4 runs (168 atoms): 396 to 638 s each on 16 vCPUs (AMD EPYC, Intel Xeon)."]}